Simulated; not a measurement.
{"formula": "ZrAs2", "space_group": "Pnma", "property": "relaxed structure and formation energy", "method": {"name": "r²SCAN", "program": "dft", "known_error": "On compounds other than oxides and halides in our tests, it missed measured formation enthalpies by 0.06 eV per atom and volumes by 1.6% on average. Its competing phases and elements may have used any of our builds. Put on one zero, their energies agreed within 0.13 meV per atom in nine of ten, but about one magnetic run in fifty ended in another state."}, "notes": ["A learned potential took the relaxation's first steps, and DFT finished it. No distortion of lower symmetry was looked for, except any that an order of spins or orbitals brings, so the crystal may be unstable against one.", "The hull is built from a list of measured and predicted phases of these elements, in the same method. Most of those were relaxed by a learned potential and then loosely by DFT, which in a few left the potential's cell as it was.", "In our tests the cohesive energies of 22 transition metals missed by 0.4 eV per atom on average, and a compound carries its elements' errors in proportion.", "The states at the Fermi level are averaged over about 0.1 eV.", "A label such as As1 counts that element's sites, in the structure's order.", "The formation energy is relative to ω-Zr (lower in r²SCAN than its usual form) and black As (not its usual form)."], "values": {"formation_energy_eV_per_atom": -0.959, "energy_above_hull_meV_per_atom": 0, "cohesive_energy_eV_per_atom": 4.77, "band_gap_eV": 0.0, "states_at_fermi_level_per_eV_per_atom": 0.12, "unenhanced_sommerfeld_coefficient_mJ_per_K2_per_mol_of_atoms": 0.28, "density_g_per_cm3": 6.95, "volume_Å3_per_atom": 19.21, "magnetic_order": "none", "dimensions_of_bonding": 3, "is_polar": false, "nearest_neighbours_Å": {"As–As": 2.57, "Zr–As": 2.79}, "neighbours": {"Zr": "9 As at 2.79 to 2.97 Å", "As1": "5 Zr (2 at 2.82, 2 at 2.85 and 1 at 2.97 Å) and 2 As at 2.92 Å", "As2": "4 As (2 at 2.57 and 2 at 2.92 Å) and 4 Zr (1 at 2.79, 2 at 2.83 and 1 at 2.89 Å)"}, "shortest_distances_of_other_pairs_Å": {"Zr–Zr": 3.71}, "lowest_mixture_of_other_formulas": [{"formula": "ZrAs", "space_group": "P6_3/mmc", "share_of_atoms": 0.667, "formation_energy_eV_per_atom": -1.332, "structure_is_from": "the Materials Project"}, {"formula": "As", "share_of_atoms": 0.333}], "energy_above_that_mixture_meV_per_atom": -71}, "measured": ["Measured at an unlisted temperature: a = 6.801 Å, b = 3.689 Å and c = 9.027 Å (Roczniki Chemii 32, 189, 1958; COD 1530914). The relaxed volume is 1.8% larger. In the measured cell, the relaxed fractional coordinates put every atom within 0.03 Å of its measured place.", "Measured: volume 18.87 Å³/atom (diffraction)."], "structure": {"cell": {"a": 6.831, "b": 3.714, "c": 9.087}, "sites": [["Zr", "4c", 0.225, 0.25, 0.1612], ["As", "4c", 0.0844, 0.25, 0.8514], ["As", "4c", 0.1179, 0.25, 0.458]], "relaxed_in": "r²SCAN", "before_relaxation": {"source": "a measured one from the Crystallography Open Database", "space_group": "Pnma", "cell": {"a": 6.801, "b": 3.689, "c": 9.027}, "sites": [["Zr", "4c", 0.225, 0.25, 0.159], ["As", "4c", 0.081, 0.25, 0.852], ["As", "4c", 0.122, 0.25, 0.459]]}}, "notes_on_the_results": {"notes": ["Through its 9 As, Zr shares faces with 4 Zr, edges with 8 Zr, and corners with 4 Zr.", "Learned potentials relaxed some other structures of this formula and put them higher, and DFT didn't calculate them, so one may still be lower. The nearest is in space group Pnnm, and is estimated to lie about 55 meV per atom higher.", "The relaxed crystal is itself among the listed phases, one from the Materials Project, and the Materials Project or the COD lists a sample in its space group.", "No lower state came from starting with parallel spins.", "It has no gap, as the valence and conduction bands overlap, by at least 0.38 eV."]}, "run_times": {"relaxation_and_ground_state": ["r²SCAN single point, 4 runs (12 atoms): from 9 s (144 k-points, light settings) to 18 s (144 k-points, spin-polarised, light settings) on 4 vCPUs (AMD EPYC), summing to 56 s.", "r²SCAN single point (12 atoms, 396 k-points): 8 s on 16 vCPUs (AMD EPYC).", "r²SCAN relaxation (12 atoms, 168 k-points, 6 steps): 11 s on 16 vCPUs (AMD EPYC).", "r²SCAN single point with band energies, 2 runs (12 atoms, 192 k-points): 15 s (bands at 198 k-points) and 23 s (bands at 572 k-points) on 16 vCPUs (AMD EPYC).", "r²SCAN single point with band energies, 2 runs (12 atoms, 192 k-points): 19 s (bands at 10 k-points) and 22 s (bands at 34 k-points) on 4 vCPUs (AMD EPYC).", "Together these used 22 vCPU-minutes."]}}